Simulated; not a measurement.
{"formula": "Na6MnS4", "space_group": "P6_3mc", "property": "altermagnetism and spin splitting", "method": {"name": "r²SCAN", "program": "dft", "known_error": "Its classing of a given order agreed with a second analysis for all 137 antiferromagnets in our tests, so it is as sure as the calculated order and structure."}, "notes": ["These values belong to the calculated collinear order, which may well not be the real one, and another order would have others.", "In the calculated order, spins are opposed in half of the Mn–Mn pairs at 6.22 Å and in all at 6.92 Å. The real crystal's pattern can be another.", "The remaining notes are on the crystal's structure and ground state.", "r²SCAN can choose the wrong magnetic order, or give one to a crystal that really has none."], "caution": "The crystal's structure or ground state is in some doubt; see the notes after the results.", "values": {"is_altermagnet": false, "largest_spin_moment_within_a_sphere_μB": 4.12, "best_other_order_less_best_altermagnet_meV_per_magnetic_atom": -1.1}, "structure": {"cell": {"a": 8.956, "c": 6.919}, "sites": [["Na", "6c", 0.1464, 0.8536, 0], ["Na", "6c", 0.4679, 0.5321, 0.3312], ["Mn", "2b", "1/3", "2/3", 0.7137], ["S", "2b", "1/3", "2/3", 0.0617], ["S", "6c", 0.1862, 0.8138, 0.6049]], "relaxed_in": "r²SCAN", "starting_structure": "a measured one from the Crystallography Open Database"}, "ground_state": {"method": "r²SCAN", "program": "dft", "energy_above_hull_meV_per_atom": 0, "magnetic_order": "antiferromagnetic"}, "notes_on_the_results": {"notes": ["It isn't an altermagnet, since a translation takes one spin's atoms to the other's, which makes the two spins' bands the same at every k-point. Of the orders that were searched, the best altermagnet lies 1.1 meV per Mn higher. That compares the best order of each sort on the structure and k-points of the search's rougher runs, and so leaves out what each gains by relaxing.", "The remaining notes are on the crystal's structure and ground state.", "Learned potentials relaxed some other structures of this formula and put them higher, and DFT didn't calculate them, so one may still be lower.", "Without a U, the gap in r²SCAN of a compound with moments on an open d shell can be several times too narrow."]}}